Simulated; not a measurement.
{"formula": "CuSbS3", "space_group": "R-3", "property": "point defect", "of": {"defect": "interstitial Sb"}, "method": {"name": "HSE06 supercell at one k-point, with the atoms held where r²SCAN+rVV10 left them after a search in PBEsol, and corrected for its size", "program": "VASP 6.6.1, with our DFT code for the band gap and the permittivities, and pydefect 0.10.1 for the correction"}, "notes": ["Charges from +3 to +1 were calculated, in a supercell of 60 atoms whose images lie 11.3 Å apart. There, at one mean-value k-point, away from Γ, VASP relaxed eleven defect structures with PBEsol, and then, with r²SCAN+rVV10, the best at each charge that the defect held. A relaxation stops, often at its first step in the second functional, once it is predicted to gain under 4 meV more in the first or 8 meV in the second, and that gain is counted. One that runs out of steps may have up to 50 meV left. The size correction (after Kumagai and Oba) uses a static permittivity of 7.3 to 18.4 by axis, from our DFT code's perturbation theory with r²SCAN. That functional gives this crystal a direct gap of only 0.34 eV, so the permittivity is a rough one, from a coarse k-mesh that avoids the points of high symmetry.", "Each charge's spin was chosen at a k-point that splits degenerate levels, and in PBEsol unless another came close there, so a higher one may be the true one. Only its likeliest places were calculated, so a lower one may have been missed. Only the nearest neighbours are listed, so longer bonds may be left out.", "The remaining notes are on the crystal's structure and ground state.", "r²SCAN+rVV10 puts Cu's and Ag's filled d levels too high, so such a compound's gap is typically 0.6 to 1.1 eV too narrow, and can close."], "caution": "Some of these results are doubtful; see the notes after them.", "values": {"host_band_gap_eV": 0.87, "stable_charges": [3, 2, 1, 0], "further_charges_may_be_stable": true, "transition_levels": [{"charges": "+3/+2", "above_valence_band_eV": null, "below_conduction_band_eV": null}, {"charges": "+2/+1", "above_valence_band_eV": null, "below_conduction_band_eV": null}, {"charges": "+1/0", "above_valence_band_eV": null, "below_conduction_band_eV": null}]}, "structure": {"cell": {"a": 6.282, "c": 18.16}, "sites": [["Cu", "6c", 0, 0, 0.0752], ["Sb", "6c", 0, 0, 0.3345], ["S", "18f", 0.0033, 0.3522, 0.9168]], "relaxed_in": "r²SCAN+rVV10", "starting_structure": "a calculated one from the Alexandria database"}, "ground_state": {"method": "r²SCAN+rVV10", "program": "our DFT code", "energy_above_hull_meV_per_atom": 38, "magnetic_order": "none"}, "notes_on_the_results": {"notes": ["VASP then ran HSE06 on three of the defect's structures and on the perfect cell, with the atoms held. Those are the states that were stable in r²SCAN or might become so, and the hybrid hasn't tested any other charge. The valence-band top is the perfect cell's highest level, moved by r²SCAN's step from its k-point to the true top, and the gap of 0.9 eV is HSE06's by our DFT code. These values leave out spin–orbit coupling, which narrows the ground state's gap by 0.02 eV.", "A carrier that is widely spread in r²SCAN isn't shown to be localised in the hybrid. In so small a cell its exchange with itself and the size correction then make its level too deep, so that isn't settled.", "As the Fermi level rises through the gap, the defect's charge goes from +3 to +2, then +1, then 0. (+3/+2) isn't settled, and came out 0.38 eV above the valence-band top and 0.49 eV below the conduction-band bottom. (+2/+1) isn't settled, and came out 0.49 eV above the valence-band top and 0.38 eV below the conduction-band bottom. (+1/0) is shallow: no supercell had that charge, and a hydrogen-like model with a calculated band mass of 0.13 free-electron masses binds it by under 0.01 eV. No negative state was found to be stable in the gap.", "Counting from the valence-band top, the study from r²SCAN+rVV10's energies, in the same gap, has (+3/+2) at 0.44 eV; (+2/+1) at 0.59 eV; (+1/0) shallow, under 0.01 eV from the conduction-band bottom by a hydrogen-like model.", "At a charge of +3, it has 6 S at 2.64 Å. At a charge of +2, with one unpaired electron, it has 6 S at 2.63 Å. At a charge of +1, it has 6 S at 2.62 Å.", "No run was made at a charge of 0, so a deeper state there isn't ruled out. No run was made at a negative charge, since the search stops where PBEsol shows no level of the defect's own for more electrons, so such a state isn't ruled out. The search stops at a charge of +3, though the defect has more electrons to lose. So a level may be missing where the Fermi level is low. Not every starting structure settled in the search for a distortion that traps an electron at a charge of +3, so a lower state at a charge of +2 may have been missed."], "on_the_method": {"known_error": "This sort of defect wasn't checked systematically, but donors' levels deeper than 0.1 eV were 0.3 eV from measured ones on average, and anion vacancies' 0.5 eV."}}, "run_times": {"this_property": ["Our DFT code, r²SCAN single point, 2 runs (10 atoms): 8 s (4×4×4 k-mesh) and 12 s (200 k-points) on 4 vCPUs (AMD EPYC).", "Our DFT code, r²SCAN single point with band energies (10 atoms, 100 k-points, bands at 112 k-points): 9 s on 16 vCPUs (AMD EPYC).", "Our DFT code, r²SCAN single point with band energies (10 atoms, 100 k-points, bands at 13 k-points): 15 s on 4 vCPUs (AMD EPYC).", "Our DFT code, HSE06 single point with band energies (10 atoms, 81 k-points, bands at 2 k-points): 77 s on 16 vCPUs (AMD EPYC).", "Our DFT code, HSE06 single point (10 atoms, 81 k-points): 57 s on 16 vCPUs (AMD EPYC).", "Our DFT code, r²SCAN single point with band energies (10 atoms, 98 k-points, bands at 4 k-points): 6 s on 4 vCPUs (AMD EPYC).", "Our DFT code, r²SCAN DFPT permittivity and Born charges with their ground state (10 atoms, 50 k-points): 2.4 min on 16 vCPUs (AMD EPYC).", "Our DFT code, r²SCAN DFPT Γ-point phonons with their ground state (10 atoms, 50 k-points): 8.3 min on 16 vCPUs (AMD EPYC).", "pydefect, finite-size charge corrections, 17 runs: 2 to 3 s each on 4 vCPUs (AMD EPYC), summing to 38 s.", "Its runs, timed or not, include those on the perfect crystal, and the semilocal search for the defect's structures."]}}